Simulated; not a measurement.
{"formula": "Mg2Ga2S5", "space_group": "P-3m1", "property": "large polarons", "method": {"name": "r²SCAN+rVV10, by Fröhlich's model and Feynman's solution of it, from the band masses, the Born charges and the vibrations at Γ, with the response to a field in r²SCAN", "program": "dft", "known_error": "In our tests on six simple semiconductors and halides, the electrons' coupling lay within 20% of the value that follows from measurements in five (listed by Devreese, arXiv:cond-mat/0004497) and was half of it in CuCl (whose measured phonon we took from memory), and holes, edges of d or f bands and compounds of Pb, Bi or Po weren't tested."}, "notes": ["Masses are in electron masses, at the polar phonons' energy from each band edge, and α is the Fröhlich coupling. The model leaves out short-range forces, which can trap a carrier whatever its α.", "The remaining notes are on the crystal's structure and ground state.", "The gap in r²SCAN+rVV10 is typically 20 to 30% too narrow, by our tests."], "structure": {"cell": {"a": 3.691, "c": 15.213}, "sites": [["Mg", "2d", "1/3", "2/3", 0.0993], ["Ga", "2d", "1/3", "2/3", 0.6693], ["S", "1a", 0, 0, 0], ["S", "2d", "1/3", "2/3", 0.3957], ["S", "2d", "1/3", "2/3", 0.8126]], "relaxed_in": "r²SCAN+rVV10", "starting_structure": "a calculated one from the Materials Project"}, "values": {"electron_frohlich_coupling": 0.775, "electron_polaron_binding_meV": 34, "electron_polaron_mass_m_e": 0.28, "hole_frohlich_coupling": null, "hole_polaron_binding_meV": null, "hole_polaron_mass_m_e": null, "mean_longitudinal_polar_phonon_meV": 43}, "ground_state": {"method": "r²SCAN+rVV10", "program": "dft", "energy_above_hull_meV_per_atom": 8, "magnetic_order": "none"}, "notes_on_the_results": {"notes": ["ε∞ is 5.16 and ε₀ is 9.48, and 1/ε∞ − 1/ε₀, as a mean over directions, is 0.0871. The longitudinal polar modes that screen most lie between 39 and 57 meV.", "Electrons, at Γ: the conductivity mass is 0.24, and α uses ⟨√m⟩² = 0.25. Summed over the polar modes, α is 0.78, and with a mean phonon of 43 meV the length √(ħ/2mω) is 19.0 Å. The polaron is bound by 33.5 meV, and its mass is 0.28.", "Holes, at Γ: the conductivity mass is 3.7, and α uses ⟨√m⟩² = 2.9, over 2 bands. Summed over the polar modes, α is 2.50, and with a mean phonon of 44 meV the length √(ħ/2mω) is 5.5 Å. The polaron is bound by 113 meV, and its mass is 9.9. With the band's anisotropy, the coupling is taken to add to the polaron's mass as α = 4.09 would in a round band. The bands' mixing, which is left out, would make the polaron heavier. By direction and band, the masses run from about 0.30 to 210 or more, so one mass stands for them only roughly. So heavy a carrier, with so short a length, may really be a small polaron, which this model doesn't describe. None of these numbers for the holes counts as a value, since in some directions their band turns back short of the energy at which its mass is fitted, which can make the conductivity mass several times too light."]}, "run_times": {"this_property": ["r²SCAN+rVV10 finite-difference Γ-point phonons with their ground state (9 atoms, 144 k-points): 1.9 min on 4 vCPUs (Intel Xeon Platinum 8259CL).", "r²SCAN DFPT permittivity and Born charges with their ground state (9 atoms, 144 k-points, further k-points of its own for the field's response): 52 s on 4 vCPUs (Intel Xeon 6975P-C).", "r²SCAN+rVV10 single point with band energies (9 atoms, 72 k-points, bands at 56 k-points): 11 s on 4 vCPUs (Intel Xeon).", "Together these used 12 vCPU-minutes."]}}